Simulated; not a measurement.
{"formula": "LaPt2", "space_group": "P6/mmm", "property": "orbital make-up of the electronic states", "method": {"name": "r²SCAN, with Löwdin's projections of the states", "program": "our DFT code", "known_error": "In our tests on 61 crystals, our DFT code and VASP agreed within 0.05 eV on a centre and 1 point on a share nine times in ten, but another choice of orbitals often changes a share by 10 to 60% of itself, and typically moves a centre by 0.1 eV, or by 0.3 for an early metal's d and 0.7 for a metal's p."}, "notes": ["Our DFT code projects the states on free atoms' orbitals, made orthogonal by Löwdin's method, and our own script averages over energy, so counts and shares are approximate.", "A shell's centre is the mean energy of the middle 80% of its filled states, over all its element's atoms, and its marks are the means around their 10% and 90% points. Its count includes its share of the bonds, so a formally empty shell has one too.", "Energies are from the Fermi level, and states are counted down to −12 eV, or −17 for La 5d. A shell may have gaps between its marks, so its centre is a mean and needn't be a level. Weight in a distant band can pull a mark far out, and the centre too.", "Densities of states are of both spins, and are converged to about 5%, except beside narrow peaks and in dips. Those at the Fermi level are averaged over about 0.1 eV, so beside a steep edge they take in its tail.", "The rest of the states lies in shells that aren't named, such as most elements' outer s, or in no orbital, as between the atoms. Most metals' empty p shells aren't projected on, so their neighbours' counts and shares take in part of that weight.", "The d shell of La is wide enough to take in part of the neighbours' states, so its weight in the filled states and at the Fermi level can be too high.", "The f shell of La is empty in the free atom, so its count is mixed in from other states, and its weight in the filled states and at the Fermi level depends much on the projection.", "These states are calculated without spin–orbit coupling, which would split Pt 5d."], "caution": "The crystal's structure or ground state is in some doubt; see the notes after the results.", "values": {"filled_shells": {"La 5d": {"electrons_per_atom": 1.9, "centre_eV": -3.43, "lower_mark_eV": -5.8, "upper_mark_eV": -1.1}, "La 4f": {"electrons_per_atom": 0.2, "centre_eV": -2.62, "lower_mark_eV": -4.9, "upper_mark_eV": -0.7}, "Pt 5d": {"electrons_per_atom": 9.0, "centre_eV": -3.48, "lower_mark_eV": -5.3, "upper_mark_eV": -1.6}}, "states_at_the_fermi_level_per_eV_per_atom": 1.06, "mean_states_per_eV_per_atom_in_ranges_from_the_fermi_level": {"−1.5 to 0 eV": 0.3, "−0.3 to 0 eV": 0.86, "0 to 0.3 eV": 0.95, "0 to 1.5 eV": 0.9}, "shares_at_the_fermi_level_percent": {"Pt 5d": 60, "La 5d": 22, "La 4f": 3, "the rest": 15}, "states_at_the_fermi_level_per_eV_per_atom_of_its_element": {"La 5d": 0.68, "La 4f": 0.093, "Pt 5d": 0.96}}, "structure": {"cell": {"a": 4.479, "c": 3.97}, "sites": [["La", "1a", 0, 0, 0], ["Pt", "2d", "1/3", "2/3", 0.5]], "relaxed_in": "r²SCAN", "starting_structure": "a calculated one from the Alexandria database"}, "ground_state": {"method": "r²SCAN", "program": "our DFT code", "energy_above_hull_meV_per_atom": 80, "magnetic_order": "ferromagnetic", "kind_of_order_is_decided_in_this_method": false}, "notes_on_the_results": {"notes": ["Within 1.5 eV of the Fermi level the density of states, per eV and atom and averaged over about 0.1 eV, is highest (1.13) at the upper end of that range. Within 1.5 eV of the Fermi level it is lowest (0.020) at −1.10 eV.", "The remaining notes are on the crystal's structure and ground state.", "Another structure of this formula, a measured one (COD 1523578) in space group Fd-3m, lies 70 meV per atom below the crystal.", "The magnetic order is undecided, since the lowest states are too close to rank with confidence. DFT often gives a metal weak moments that the real one lacks, so this one's may not be real.", "The moments vanish in a run with spin–orbit coupling, so the magnetic order that is given may exist only without it."]}, "run_times": {"this_property": ["Our DFT code, r²SCAN single point with density of states (3 atoms, 9×9×9 k-mesh, 17×17×17 k-mesh for the density of states, spin-polarised): 46 s on 4 vCPUs (Intel Xeon)."]}}